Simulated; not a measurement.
{"formula": "RbHgF3", "space_group": "Pm-3m", "property": "dielectric response", "method": {"name": "r²SCAN perturbation theory, at 0 K", "program": "dft", "known_error": "In our tests against measurements, in r²SCAN, electronic permittivities of main-group and closed-shell compounds were typically 4% too high (65 crystals)."}, "notes": ["In our tests on crystals that have gaps under 1.5 eV and no Pb or Bi, the electronic permittivity was up to 40% off.", "The indices and the reflectance, at normal incidence, hold well below the gap and above the vibrations, and the polarisability is by Clausius and Mossotti's relation.", "Tensors have x along a and y in the plane of a and b, and a Born tensor is that of the atom at its site's listed position, with a row for each direction of the field.", "The listed frequencies are harmonic, at Γ and transverse, with each degenerate set given once. Stability away from Γ wasn't calculated.", "The values leave out spin–orbit coupling.", "The remaining notes are on the crystal's structure and ground state.", "A real form can lie above another if it is made at high pressure or temperature. DFT can also misrank two forms, as r²SCAN puts rutile above anatase, and hcp Co above bcc.", "The gap of a halide in r²SCAN is typically 25 to 35% too narrow, by our tests.", "With spin–orbit coupling a gap in r²SCAN is usually too narrow, so it needn't be nearer the real one than the gap without."], "caution": "Some of these results are doubtful; see the notes after them.", "values": {"static_permittivity": null, "electronic_permittivity": 2.76, "ionic_permittivity": null, "refractive_index": 1.66, "principal_refractive_indices": [1.661, 1.661, 1.661], "birefringence": 0.0, "reflectance_below_the_gap": 0.062, "electronic_polarisability_Å3_per_formula_unit": 8.26, "static_permittivity_tensor": null, "electronic_permittivity_tensor": [[2.76, 0, 0], [0, 2.76, 0], [0, 0, 2.76]], "born_charges_e": [{"site": "Rb", "mean": 1.22}, {"site": "Hg", "mean": 2.62}, {"site": "F", "mean": -1.28, "tensor": [[-2.1, 0, 0], [0, -0.87, 0], [0, 0, -0.87]]}], "infrared_active_frequencies_cm-1": [34, 84, 387], "permittivity_that_each_adds": null, "other_optical_frequencies_cm-1": [25], "highest_polar_longitudinal_frequency_cm-1": 447}, "structure": {"cell": {"a": 4.539}, "sites": [["Rb", "1a", 0, 0, 0], ["Hg", "1b", 0.5, 0.5, 0.5], ["F", "3c", 0, 0.5, 0.5]], "relaxed_in": "r²SCAN", "starting_structure": "a measured one from the Crystallography Open Database"}, "ground_state": {"method": "r²SCAN", "program": "dft", "energy_above_hull_meV_per_atom": 11, "magnetic_order": "none"}, "notes_on_the_results": {"notes": ["The static permittivity is too unsure to count as a result. It rests on a polar vibration so soft, at 34 cm⁻¹, that a small error in the forces would change it by more than a fifth. As calculated, the static permittivity would be 45.4. The polar vibrations' mean frequency, weighted by what each adds and taken over inverse squares, is only roughly 36 cm⁻¹.", "The lowest optical vibration's kinetic energy is 100% F, and the highest one's 94% F.", "The lowest vibration at Γ, at 25 cm⁻¹, is too near zero to tell whether the crystal would distort.", "The structure's symmetry forbids piezoelectricity.", "The remaining notes are on the crystal's structure and ground state.", "The crystal lies 11 meV per atom above another structure of this formula, one built by analogy with a form of KCdF₃, in space group Pnma."]}, "run_times": {"this_property": ["r²SCAN DFPT Γ-point phonons, permittivity and Born charges with their ground state (5 atoms, 5×5×5 k-mesh, further k-points of its own for the field's response): 20 s on 4 vCPUs (AMD EPYC)."]}}